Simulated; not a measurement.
{"formula": "SnGeVO6", "space_group": "P4_2nm", "property": "phonon spectrum", "method": {"name": "harmonic phonons by finite displacements in r²SCAN+U", "program": "The DFT code for the forces and phonopy 4.13 for the interpolation, with our own scripts for the force constants and sums", "known_error": "In our tests of r²SCAN on magnetic insulators, mostly with a U, the highest optical frequency at Γ, without any longitudinal shift, was typically 1% from the measured one and at worst 35% (17 crystals), and the entropy, which lacks the spins' part, up to 22% too low (4)."}, "notes": ["The force constants are from frozen waves at 8 distinct wavevectors, on a superlattice that is at least 12 Å across.", "The LO–TO splitting is from Born charges and ε∞ found by perturbation theory with PBEsol+U, on the crystal as relaxed in PBEsol+U, with a U of 2.4 eV on V, so the longitudinal modes and the highest frequency are less sure than the rest.", "The sums over the modes are given whether or not the crystal survives to each temperature, and leave out anharmonicity, thermal expansion and the spins' part.", "An instability between the calculated wavevectors could be missed, as could a weak one to a uniform strain.", "The Debye temperature is that of a Debye spectrum with the same mean frequency, and can lie far from the usual one, which rests on the sound waves.", "The dispersion's lines are in the reciprocal axes of the conventional cell, and run from Γ up to the wave that doubles the primitive cell. A point with * is interpolated, which is least sure for the lowest branches, and can make a real mode imaginary. At ζ = 0 the longitudinal modes have their shift for that direction.", "The values leave out spin–orbit coupling.", "The remaining notes are on the crystal's structure and ground state.", "r²SCAN+U can choose the wrong magnetic order, or give one to a crystal that really has none.", "A U can give moments to a compound with one d electron that really has none, as it does the metal SrVO₃, and VO₂, whose ions really pair."], "structure": {"cell": {"a": 4.534, "c": 9.077}, "sites": [["Sn", "2a", 0, 0, 0], ["Ge", "2a", 0, 0, 0.3342], ["V", "2a", 0, 0, 0.6663], ["O", "4c", 0.1835, 0.1835, 0.4981], ["O", "4c", 0.2012, 0.2012, 0.178], ["O", "4c", 0.2051, 0.2051, 0.8273]], "relaxed_in": "r²SCAN+U (U = 1 eV on V)", "starting_structure": "a calculated one from the Alexandria database"}, "values": {"has_imaginary_modes": false, "highest_frequency_cm-1": 819, "optical_frequencies_at_gamma_cm-1": [122, 122, 147, 147, 150, 166, 222, 222, 234, 244, 244, 271, 272, 301, 306, 306, 313, 313, 323, 323, 331, 364, 364, 367, 375, 417, 420, 448, 466, 466, 491, 491, 508, 508, 544, 551, 551, 557, 601, 603, 615, 615, 615, 641, 641, 673, 684, 715, 749, 785, 815], "frequencies_at_zone_boundary_cm-1": {"Z": [75, 75, 82, 82, 156, 156, 173, 173, 181, 181, 198, 198, 237, 237, 244, 244, 302, 302, 325, 325, 327, 327, 339, 339, 352, 352, 376, 376, 438, 438, 457, 457, 488, 488, 521, 521, 546, 546, 550, 550, 601, 601, 617, 617, 635, 635, 640, 640, 713, 713, 728, 728, 805, 805], "M": [89, 89, 122, 122, 140, 140, 167, 167, 217, 217, 242, 242, 280, 280, 291, 291, 301, 301, 310, 310, 322, 322, 333, 333, 352, 352, 379, 379, 412, 412, 448, 448, 465, 465, 493, 493, 508, 508, 536, 536, 547, 547, 578, 578, 610, 610, 652, 652, 733, 733, 758, 758, 802, 802], "A": [92, 92, 115, 115, 164, 164, 191, 194, 234, 234, 241, 246, 261, 261, 273, 273, 277, 284, 284, 284, 322, 324, 329, 336, 377, 377, 394, 403, 404, 404, 451, 453, 453, 480, 488, 488, 494, 517, 526, 545, 545, 550, 576, 576, 613, 613, 650, 650, 729, 730, 760, 760, 798, 805], "X": [130, 130, 152, 152, 170, 170, 188, 188, 194, 194, 217, 217, 252, 252, 272, 272, 290, 290, 305, 305, 327, 327, 348, 348, 360, 360, 385, 385, 419, 419, 453, 453, 473, 473, 506, 506, 508, 508, 540, 540, 564, 564, 592, 592, 646, 646, 661, 661, 720, 720, 754, 754, 813, 813], "R": [144, 144, 151, 151, 164, 164, 184, 184, 206, 206, 224, 224, 260, 260, 274, 274, 283, 283, 302, 302, 309, 309, 320, 320, 375, 375, 393, 393, 419, 419, 457, 457, 470, 470, 494, 494, 512, 512, 552, 552, 557, 557, 604, 604, 640, 640, 664, 664, 709, 709, 770, 770, 804, 804]}, "dispersion_cm-1": {"(ζ, 0, 0)": {"ζ = 0": [0, 0, 0, 122, 123, 147, 150, 155, 166, 222, 234, 235, 244, 271, 272, 300, 301, 306, 306, 313, 317, 323, 331, 362, 364, 367, 375, 417, 419, 420, 448, 466, 483, 491, 494, 508, 541, 544, 551, 552, 557, 601, 603, 615, 615, 618, 641, 673, 684, 715, 749, 773, 785, 815], "ζ = 1/4*": [79, 106, 125, 132, 144, 147, 165, 169, 181, 215, 218, 235, 249, 259, 262, 273, 298, 303, 308, 318, 327, 336, 344, 349, 354, 361, 382, 399, 418, 436, 438, 469, 478, 481, 492, 506, 524, 529, 534, 550, 563, 579, 596, 602, 626, 636, 648, 681, 701, 720, 742, 768, 799, 816], "ζ = 1/2": [130, 130, 152, 152, 170, 170, 188, 188, 194, 194, 217, 217, 252, 252, 272, 272, 290, 290, 305, 305, 327, 327, 348, 348, 360, 360, 385, 385, 419, 419, 453, 453, 473, 473, 506, 506, 508, 508, 540, 540, 564, 564, 592, 592, 646, 646, 661, 661, 720, 720, 754, 754, 813, 813]}, "(ζ, ζ, 0)": {"ζ = 0": [0, 0, 0, 122, 123, 147, 150, 155, 166, 222, 234, 235, 244, 271, 272, 300, 301, 306, 306, 313, 317, 323, 331, 362, 364, 367, 375, 417, 419, 420, 448, 466, 483, 491, 494, 508, 541, 544, 551, 552, 557, 601, 603, 615, 615, 618, 641, 673, 684, 715, 749, 773, 785, 815], "ζ = 1/4": [71, 103, 119, 148, 155, 156, 174, 188, 207, 207, 220, 229, 243, 262, 263, 269, 298, 304, 307, 314, 316, 321, 346, 351, 361, 366, 382, 389, 414, 430, 437, 460, 469, 485, 491, 492, 510, 527, 530, 552, 566, 577, 583, 605, 612, 645, 646, 670, 708, 733, 741, 766, 799, 817], "ζ = 1/2": [89, 89, 122, 122, 140, 140, 167, 167, 217, 217, 242, 242, 280, 280, 291, 291, 301, 301, 310, 310, 322, 322, 333, 333, 352, 352, 379, 379, 412, 412, 448, 448, 465, 465, 493, 493, 508, 508, 536, 536, 547, 547, 578, 578, 610, 610, 652, 652, 733, 733, 758, 758, 802, 802]}, "(0, 0, ζ)": {"ζ = 0": [0, 0, 0, 122, 122, 147, 147, 150, 166, 222, 222, 234, 244, 244, 271, 272, 301, 306, 306, 313, 313, 323, 323, 331, 364, 364, 367, 376, 420, 448, 466, 466, 491, 491, 508, 508, 544, 551, 551, 555, 600, 603, 614, 615, 615, 641, 641, 673, 684, 700, 715, 749, 787, 815], "ζ = 1/4*": [42, 42, 82, 107, 107, 159, 160, 160, 181, 212, 212, 212, 237, 244, 244, 279, 295, 304, 304, 321, 321, 328, 328, 354, 355, 360, 360, 380, 427, 445, 461, 461, 489, 489, 514, 514, 546, 549, 549, 554, 600, 602, 616, 616, 620, 641, 641, 654, 701, 706, 720, 741, 794, 812], "ζ = 1/2": [75, 75, 82, 82, 156, 156, 173, 173, 181, 181, 198, 198, 237, 237, 244, 244, 302, 302, 325, 325, 327, 327, 339, 339, 352, 352, 376, 376, 438, 438, 457, 457, 488, 488, 521, 521, 546, 546, 550, 550, 601, 601, 617, 617, 635, 635, 640, 640, 713, 713, 728, 728, 805, 805]}}, "density_of_states": {"bin_width_cm-1": 50, "percent_of_modes": [0, 2, 6, 8, 8, 9, 11, 7, 6, 8, 8, 7, 6, 2, 5, 3, 3]}, "mean_frequency_cm-1": 414, "mean_frequency_by_element_cm-1": {"Sn": 213, "Ge": 266, "V": 319, "O": 488}, "debye_temperature_of_the_mean_frequency_K": 794, "widest_gap_cm-1": 12, "branch_groups": [{"branches": 52, "range_cm-1": [0, 773], "kinetic_energy_percent": {"O": 66, "Ge": 12, "Sn": 11, "V": 12}}, {"branches": 2, "range_cm-1": [785, 819], "kinetic_energy_percent": {"O": 97}}], "zero_point_energy_meV_per_atom": 77.0, "vibrational_free_energy_meV_per_atom": {"50 K": 77, "100 K": 76, "200 K": 70, "298 K": 58, "600 K": -14, "1000 K": -164}, "vibrational_entropy_J_per_K_mol_atoms": {"50 K": 0.5, "100 K": 2.7, "200 K": 9.0, "298 K": 15.2, "600 K": 29.6, "1000 K": 41.6}, "isochoric_heat_capacity_J_per_K_mol_atoms": {"50 K": 1.4, "100 K": 5.5, "200 K": 13.2, "298 K": 17.8, "600 K": 22.7, "1000 K": 24.1}, "isochoric_specific_heat_at_298_K_J_per_g_K": 0.473, "mean_on_site_force_constant_N_per_m": {"Sn": 431, "Ge": 370, "V": 365, "O": 254}, "rms_displacement_along_one_axis_at_298_K_Å": {"Sn": 0.053, "Ge": 0.054, "V": 0.056, "O": 0.067}, "rms_displacement_along_one_axis_at_0_K_Å": {"Sn": 0.029, "Ge": 0.033, "V": 0.036, "O": 0.051}, "rms_displacement_by_axis_at_298_K_Å": {"Sn": {"c": 0.048, "perpendicular to c": 0.055}, "Ge": {"c": 0.05, "perpendicular to c": 0.056}, "V": {"c": 0.05, "perpendicular to c": 0.059}, "O": {"c": 0.06, "perpendicular to c": 0.07}}}, "ground_state": {"method": "r²SCAN+U", "program": "dft", "energy_above_hull_meV_per_atom": 24, "magnetic_order": "antiferromagnetic"}, "notes_on_the_results": {"notes": ["The optical frequencies at Γ are without the shift of the longitudinal modes, which takes none above the highest.", "The zone's boundary is listed only where a wave doubles the cell. The softest mode there has 46% of its kinetic energy on Sn, 20% on Ge, 18% on O and 16% on V, and moves the atoms mostly perpendicular to c. Sn moves furthest.", "The forces are those of its calculated antiferromagnetic order at 0 K."]}, "run_times": {"this_property": ["r²SCAN+U single point (18 atoms, 128 k-points, spin-polarised): 55 s on 4 vCPUs (AMD EPYC).", "r²SCAN+U single point, 107 runs (spin-polarised): from 22 s (18 atoms, 128 k-points) to 5.1 min (72 atoms, 32 k-points) on 16 vCPUs, summing to 3.3 h.", "PBEsol+U single point, 5 runs (18 atoms, spin-polarised): from 12 s (32 k-points, light settings) to 32 s (192 k-points) on 4 vCPUs (AMD EPYC), summing to 96 s.", "PBEsol+U search for the lowest filling of the orbitals, 2 runs (18 atoms, 16 k-points, spin-polarised, light settings): 8 to 16 s each on 4 vCPUs (AMD EPYC).", "PBEsol+U relaxation (18 atoms, 75 k-points, spin-polarised, 6 steps): 16 s on 16 vCPUs (AMD EPYC).", "PBEsol+U single point with band energies, 3 runs (18 atoms, 192 k-points, spin-polarised): from 18 s (bands at 40 k-points) to 22 s (bands at 88 k-points) on 16 vCPUs (AMD EPYC), summing to 61 s.", "PBEsol+U DFPT permittivity and Born charges with their ground state (18 atoms, 72 k-points, further k-points of its own for the field's response, spin-polarised): 43 s on 16 vCPUs (AMD EPYC).", "phonopy, phonon spectrum and thermal properties from given force constants (18 atoms): 6 s on 4 vCPUs (Intel Xeon).", "phonopy, phonon density of states from given force constants (18 atoms): 3 s on 4 vCPUs (Intel Xeon).", "phonopy, phonon dispersion from given force constants (18 atoms): 2 s on 4 vCPUs (Intel Xeon).", "Together these used 53 vCPU-hours."]}}